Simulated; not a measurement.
{"formula": "Ag3MoBr8", "space_group": "C222", "property": "magnetic ground state among collinear orders", "method": {"name": "r²SCAN+U+rVV10 (U = 2.7 eV on Mo)", "program": "dft", "known_error": "On oxides and halides with a U in our tests, it told rightly whether a magnet has a net moment or is an antiferromagnet in 158 of 184, missed measured ordered moments by 0.3 μB on average, and gave an order to 10 of 11 that really have none. Its competing phases and elements may have used any of our builds. Put on one zero, their energies agreed within 0.13 meV per atom in nine of ten, but about one magnetic run in fifty ended in another state."}, "notes": ["The moments are spins alone, and a site's is that within a sphere whose radius is about 0.4 of its atom's shortest bond. That holds only a third to three quarters of a 4d or 5d ion's spin.", "A label such as Ag1 counts that element's sites, in the structure's order.", "The polarisation is averaged over about 0.1 eV."], "caution": "Some of these results are doubtful; see the notes after them.", "values": {"magnetic_order": "ferrimagnetic", "kind_of_order_is_decided_in_this_method": true, "net_moment_μB_per_formula_unit": 1.48, "magnetisation_T": 0.052, "site_moments_μB": {"Ag1": -0.26, "Ag2": -0.1, "Mo": 2.26, "Br1": -0.16, "Br2": -0.05, "Br3": -0.09}, "spin_polarisation_at_fermi_level_percent": 60, "list_of_orders": [{"order": "parallel spins on Mo with Ag1 opposed", "energy_meV_per_magnetic_atom": 0}, {"order": "spins opposed in all of the Mo–Mo pairs at 6.71 Å and none at 7.90 Å", "energy_meV_per_magnetic_atom": 2.9}, {"order": "spins opposed in half of the Mo–Mo pairs at 6.71 Å and none at 7.90 Å", "energy_meV_per_magnetic_atom": 14.9}, {"order": "spins opposed in none of the Mo–Mo pairs at 6.71 Å and all at 7.90 Å", "energy_meV_per_magnetic_atom": 58}]}, "structure": {"cell": {"a": 7.571, "b": 11.091, "c": 7.897}, "sites": [["Ag", "2a", 0, 0, 0], ["Ag", "4k", 0.25, 0.25, 0.7529], ["Mo", "2d", 0, 0, 0.5], ["Br", "4g", 0, 0.2345, 0], ["Br", "4h", 0, 0.2363, 0.5], ["Br", "8l", 0.2479, -0.0016, 0.7306]], "relaxed_in": "r²SCAN+U+rVV10 (U = 2.7 eV on Mo)", "starting_structure": "a calculated one from the Alexandria database"}, "ground_state": {"method": "r²SCAN+U+rVV10", "program": "dft", "energy_above_hull_meV_per_atom": 22}, "notes_on_the_results": {"notes": ["By their coarse meshes of k-points, the list's energies can be several meV off.", "This is the lowest state found from 12 collinear starts. The list's distances and energies, per Mo, are from rougher runs with fewer k-points, on the structure relaxed from parallel spins. With the full k-points, and relaxed only where that promised a gain, the best other state whose large spins aren't parallel lies 4.3 meV per Mo higher. The list leaves out the state without moments, which lies at +1935.", "The electrons with a U may settle in several states, and this is the lowest that a search found in this cell.", "The crystal comes out as a metal with its U, which suits insulators: a U favours moments, and an order of charges or orbitals that would open a gap can be missed."]}}